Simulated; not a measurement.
{"material": "Zr2Al", "space_group": "I4/mcm (140)", "method": "Plane-wave PAW DFT in our DFT code, on a perfect, fully ordered crystal, which may really be disordered, or stable only at another pressure or temperature. The main method, r²SCAN, relaxed it at 0 K within its space group, and searched its primitive cell for a lower electronic or magnetic state. Its Fermi surface is in r²SCAN, PBEsol, LAK (the meta-GGA of Lebeda, Aschebrock and Kümmel), HSE06 and r²SCAN with spin–orbit coupling, all from that structure and any moments, with no further search. Spin–orbit coupling is left out unless it's named. The interpolated bands were cut into sheets at a row of energies, for a thermal mean at 295 K, and Chambers's formula was summed over the electrons' semiclassical orbits on them, without magnetic breakdown. Except in any section on phonons, the scattering isn't calculated. Every state is assumed to have either the same mean free path λ or the same relaxation time, whose size then cancels from the weak-field Hall coefficient. In r²SCAN, PBEsol, LAK, HSE06 and r²SCAN with spin–orbit coupling the sheets are the program's coarser ones, since the run with the usual ones failed. The Hall tensors for assumed scattering in r²SCAN, PBEsol, LAK, HSE06 and r²SCAN with spin–orbit coupling, at 295 K, and any bands' parts of them, come instead from further runs, in which our own code summed the weak-field limit of Chambers's formula over the sheets' triangles, with no orbits. Those sheets were cut at the usual accuracy, though in LAK, HSE06 and r²SCAN with spin–orbit coupling without the program's optional refinement.", "definitions": "The Hall tensor R is that of E = (R B) × J, and is negative for electrons. Its mean is a third of its trace. The Hall density is 1/|eR|, from that mean, and counts the carriers only for a single round pocket. ρλ is the resistivity times an equal path, and its mean is that of the mean conductivity. The Hall mobility is the size of the mean R over the mean resistivity, so in an anisotropic metal it mixes directions. It's left out where the anisotropy is extreme, or puts it above the mobility for every choice of axes. The ballistic conductance is per area of the named plane. x lies along a, y in the plane of a and b, and z at right angles to both.", "tests": "Our tests, as shares of a Hall tensor's largest component (or of 0.5e-10 m³/C, if that is more), for assumed scattering: in the main method, finer meshes and sheets moved about 4,000 metals' tensors at 0 K by a median 0.3%, about one in 100 by over 10%, and the worst by 56%. Our own sum over the triangles stands in for the orbits where the usual sheets failed, where ρλ differs over tenfold between directions, or where the tensors at 0 and 295 K lie very far apart. In PBEsol, VASP with BoltzTraP2 repeated 131 cells of up to 8 atoms within a median 2.5% for equal paths and 5% for equal times, though a tenth were over about 20% off, and the worst 73%. The finer settings moved the mean transverse magnetoresistance at 100 T nm by a median 0.3% of itself and up to 20%, where it's over 0.001%. HSE06's k-mesh is twice as coarse as the others', and neither it nor the phonons' meshes were tested.", "lab_check": "Our Hall coefficients missed their lab check, which was fixed beforehand for equal paths. In 15 nonmagnetic compounds at room temperature, two of them silicides and none an aluminide, the main method's differed from the measured ones by a median 59%, with one sign wrong, and 5 of 14 elements' signs were wrong too. For equal times the compounds' differed by 57%, with no sign wrong. With the phonons' own scattering they differed by 39%, with no sign wrong, in the 14 that gave a value. Most of the measurements are of films or were read off figures, and three doubtful ones were left out. Other studies of three of our worst misses, which we looked for only afterwards, differ from those used by up to tenfold and lie nearer to ours, so these figures may overstate our errors up to twofold.", "series": ["The Al–Zr system: Hall coefficients", "Crystals in I4/mcm with 4 Zr and 2 X in the primitive cell: Hall coefficients"], "doubts": ["Some of these results are doubtful; see the notes after them."], "with_the_phonons'_scattering": {"method": "The linearised Boltzmann equation was solved at 295 K, at each functional's own 0 K lattice and without spin–orbit coupling, with harmonic phonons and their couplings from density-functional perturbation theory. It leaves out thermal expansion, anharmonicity, defects and all other scattering. The mean free path is ρλ over the resistivity, averaged over three axes.", "by_method": {"r²SCAN": {"Hall_coefficient_1e-10_m3_C": {"field along a": 1.12, "field along c": 3.15, "mean": 1.8}, "resistivity_uohm_cm": {"along a": 52.2, "along c": 31.8, "mean": 43.0}, "mean_free_path_nm": 2.97, "Hall_mobility_cm2_V_s": 4.2, "cell_lengths_A": [6.831, 6.831, 5.409]}}, "the_resistivity's_lab_check": "This method missed its lab check. At room temperature the main method differed from the measured phonon-limited resistivities of 10 compounds by a factor of 1.6 on average (7 too low). Studies of one compound can differ by 70%. It differed from 16 less certain values, most of which include defects' resistance, by a factor of 1.9 on average (15 too low)."}, "Hall_coefficient_at_295_K_for_assumed_scattering_1e-10_m3_C": {"r²SCAN": {"equal_mean_free_paths": {"field along a": 0.588, "field along c": 3.19, "mean": 1.45}, "equal_relaxation_times": {"field along a": 1.12, "field along c": 3.5, "mean": 1.91}}, "PBEsol": {"equal_mean_free_paths": {"field along a": 1.07, "field along c": 2.87, "mean": 1.67}, "equal_relaxation_times": {"field along a": 1.47, "field along c": 3.46, "mean": 2.13}}, "LAK": {"equal_mean_free_paths": {"field along a": -0.022, "field along c": 2.98, "mean": 0.979}, "equal_relaxation_times": {"field along a": 0.974, "field along c": 3.48, "mean": 1.81}}, "HSE06": {"equal_mean_free_paths": {"field along a": -0.578, "field along c": 3.61, "mean": 0.819}, "equal_relaxation_times": {"field along a": 0.871, "field along c": 3.91, "mean": 1.89}}, "r²SCAN with spin–orbit coupling": {"equal_mean_free_paths": {"field along a": 0.645, "field along c": 3.29, "mean": 1.53}, "equal_relaxation_times": {"field along a": 1.18, "field along c": 3.52, "mean": 1.96}}}, "its_mean_for_equal_paths": {"sign": "All 5 methods with a value have it positive, though they share that assumption.", "range_across_methods_1e-10_m3_C": 0.851, "as_percent_of_their_mean_size": 66.0}, "from_that_mean": {"r²SCAN": {"sign": "as of holes", "Hall_density_1e22_per_cm3": 4.29, "Hall_density_per_atom": 0.903, "Hall_mobility_for_each_nm_of_path_cm2_V_s": 1.13}, "PBEsol": {"sign": "as of holes", "Hall_density_1e22_per_cm3": 3.74, "Hall_density_per_atom": 0.786, "Hall_mobility_for_each_nm_of_path_cm2_V_s": 1.36}, "LAK": {"sign": "as of holes", "Hall_density_1e22_per_cm3": 6.37, "Hall_density_per_atom": 1.34, "Hall_mobility_for_each_nm_of_path_cm2_V_s": 0.72}, "HSE06": {"sign": "as of holes", "Hall_density_1e22_per_cm3": 7.62, "Hall_density_per_atom": 1.6, "Hall_mobility_for_each_nm_of_path_cm2_V_s": 0.587}, "r²SCAN with spin–orbit coupling": {"sign": "as of holes", "Hall_density_1e22_per_cm3": 4.09, "Hall_density_per_atom": 0.86, "Hall_mobility_for_each_nm_of_path_cm2_V_s": 1.18}}, "by_band_in_r²SCAN_for_equal_paths": {"about": "The bands near the Fermi level, upwards in energy, but for those with next to no part. Two that a screw axis sticks together on a face of the zone count as one.", "bands": [{"percent_of_the_conductivity": 1.6, "part_of_the_mean_Hall_coefficient_1e-10_m3_C": 0.368}, {"percent_of_the_conductivity": 8.0, "part_of_the_mean_Hall_coefficient_1e-10_m3_C": 0.925}, {"percent_of_the_conductivity": 48.8, "part_of_the_mean_Hall_coefficient_1e-10_m3_C": 2.89}, {"percent_of_the_conductivity": 41.6, "part_of_the_mean_Hall_coefficient_1e-10_m3_C": -2.73}]}, "magnetoresistance": {"about": "The rise of the resistivity in a field, in % and to no finer than 0.001, for equal paths. It depends only on the field times the path. A mean is over fields and currents along x, y and z. These values have no lab check.", "transverse_mean": {"r²SCAN": {"100 T nm": 3.0, "1000 T nm": 61.0}, "PBEsol": {"100 T nm": 3.0, "1000 T nm": 65.0}, "LAK": {"100 T nm": 3.0, "1000 T nm": 56.0}, "HSE06": {"100 T nm": 2.9, "1000 T nm": 53.0}, "r²SCAN with spin–orbit coupling": {"100 T nm": 2.9, "1000 T nm": 61.0}}, "longitudinal_mean": {"r²SCAN": {"100 T nm": 1.5, "1000 T nm": 21.0}, "PBEsol": {"100 T nm": 1.7, "1000 T nm": 22.0}, "LAK": {"100 T nm": 1.5, "1000 T nm": 20.0}, "HSE06": {"100 T nm": 1.5, "1000 T nm": 20.0}, "r²SCAN with spin–orbit coupling": {"100 T nm": 1.4, "1000 T nm": 20.0}}, "in_r²SCAN_at_100_T_nm": {"field along x": {"current along x": 1.9, "current along y": 2.8, "current along z": 2.2}, "field along y": {"current along x": 2.8, "current along y": 1.9, "current along z": 2.2}, "field along z": {"current along x": 3.8, "current along y": 3.9, "current along z": 0.69}}}, "Fermi_surface": {"r²SCAN": {"rho_lambda_1e-16_ohm_m2": {"along a": 15.4, "along c": 9.67, "mean": 12.8}, "mean_speed_1e5_m_s": 3.71, "ballistic_conductance_1e15_S_m2": {"(001)": 0.64, "(100)": 0.496, "(110)": 0.501, "(101)": 0.65, "(111)": 0.622}}, "PBEsol": {"rho_lambda_1e-16_ohm_m2": {"along a": 14.6, "along c": 9.25, "mean": 12.2}, "mean_speed_1e5_m_s": 3.38, "ballistic_conductance_1e15_S_m2": {"(001)": 0.68, "(100)": 0.528, "(110)": 0.53, "(101)": 0.679, "(111)": 0.651}}, "LAK": {"rho_lambda_1e-16_ohm_m2": {"along a": 16.4, "along c": 10.1, "mean": 13.6}, "mean_speed_1e5_m_s": 3.9, "ballistic_conductance_1e15_S_m2": {"(001)": 0.607, "(100)": 0.467, "(110)": 0.468, "(101)": 0.619, "(111)": 0.587}}, "HSE06": {"rho_lambda_1e-16_ohm_m2": {"along a": 17.1, "along c": 10.2, "mean": 13.9}, "mean_speed_1e5_m_s": 4.42, "ballistic_conductance_1e15_S_m2": {"(001)": 0.599, "(100)": 0.451, "(110)": 0.451, "(101)": 0.608, "(111)": 0.575}}, "r²SCAN with spin–orbit coupling": {"rho_lambda_1e-16_ohm_m2": {"along a": 15.4, "along c": 9.7, "mean": 12.9}, "mean_speed_1e5_m_s": 3.7, "ballistic_conductance_1e15_S_m2": {"(001)": 0.637, "(100)": 0.494, "(110)": 0.498, "(101)": 0.647, "(111)": 0.62}}}, "at_0_K": {"Hall_coefficient_1e-10_m3_C": {"r²SCAN": {"equal_mean_free_paths": {"field along a": 0.678, "field along c": 4.86, "mean": 2.07}, "equal_relaxation_times": {"field along a": 1.14, "field along c": 4.1, "mean": 2.12}}}, "largest_change_of_a_component_with_finer_meshes_and_sheets_in_r²SCAN": {"equal_mean_free_paths": {"1e-10_m3_C": 0.003, "percent_of_the_largest_component": 0.1}, "equal_relaxation_times": {"1e-10_m3_C": 0.006, "percent_of_the_largest_component": 0.1}}}, "copper_calculated_likewise": {"Hall_coefficient_at_295_K_1e-10_m3_C": {"with_the_phonons'_scattering": {"r²SCAN": -0.399, "PBEsol": -0.389, "RPBE": -0.477}, "equal_mean_free_paths": {"r²SCAN": -0.357, "PBEsol": -0.358, "LAK": -0.35, "HSE06": -0.375}, "equal_relaxation_times": {"r²SCAN": -0.452, "PBEsol": -0.453, "LAK": -0.444, "HSE06": -0.472}}, "transverse_magnetoresistance_at_100_T_nm_percent": {"r²SCAN": 0.027, "PBEsol": 0.027, "LAK": 0.027, "HSE06": 0.028}}, "structure_in_r²SCAN": {"conventional_cell": {"lengths_A": [6.831, 6.831, 5.4089], "angles_deg": [90.0, 90.0, 90.0]}, "primitive_vectors_A": [[-3.4155, 3.4155, 2.7044], [3.4155, -3.4155, 2.7044], [3.4155, 3.4155, -2.7044]], "fractional_sites": [["Zr", 0.6515, 0.1515, 0.8031], ["Zr", 0.3485, 0.8485, 0.1969], ["Zr", 0.1515, 0.3485, 0.5], ["Zr", 0.8485, 0.6515, 0.5], ["Al", 0.25, 0.25, 0.0], ["Al", 0.75, 0.75, 0.0]]}, "notes_on_the_results": {"doubts": ["In HSE06 the program warned of a possible lower state, with a gap or unpaired spins, though true metals can get that warning too. None was searched for.", "In r²SCAN its bands' parts of the mean Hall coefficient for equal paths nearly cancel, so unequal scattering could change even its sign."]}, "run_times": ["r²SCAN relaxation of the crystal, with a search for lower electronic states, in our DFT code (6 atoms): 357 s on 32 vCPUs (Intel Xeon).", "r²SCAN Fermi sheets at 295 K, with their orbits in a magnetic field, in our DFT code, in which at least one calculation stopped for want of memory: 27 s on 16 vCPUs (AMD EPYC).", "r²SCAN Fermi sheets at 295 K, with their orbits in a magnetic field, in our DFT code (6 atoms): 59 s on 16 vCPUs (AMD EPYC).", "r²SCAN Fermi sheets at 0 K, with their orbits in a magnetic field, in our DFT code, 2 runs (6 atoms): 63 to 68 s each on 16 vCPUs (Intel Xeon).", "PBEsol Fermi sheets at 295 K, with their orbits in a magnetic field, in our DFT code, in which at least one calculation stopped for want of memory: 27 s on 16 vCPUs (AMD EPYC).", "PBEsol Fermi sheets at 295 K, with their orbits in a magnetic field, in our DFT code (6 atoms): 35 s on 16 vCPUs (AMD EPYC 9R45).", "LAK Fermi sheets at 295 K, with their orbits in a magnetic field, in our DFT code, in which at least one calculation stopped for want of memory: 30 s on 16 vCPUs (AMD EPYC).", "LAK Fermi sheets at 295 K, with their orbits in a magnetic field, in our DFT code (6 atoms): 63 s on 16 vCPUs (AMD EPYC 9755).", "HSE06 Fermi sheets at 295 K, with their orbits in a magnetic field, in our DFT code, in which at least one calculation stopped for want of memory: 39 s on 16 vCPUs (AMD EPYC).", "HSE06 Fermi sheets at 295 K, with their orbits in a magnetic field, in our DFT code (6 atoms): 45 s on 16 vCPUs (Intel Xeon).", "r²SCAN with spin–orbit coupling Fermi sheets at 295 K, with their orbits in a magnetic field, in our DFT code, in which at least one calculation stopped for want of memory: 148 s on 16 vCPUs (Intel Xeon).", "r²SCAN with spin–orbit coupling Fermi sheets at 295 K, with their orbits in a magnetic field, in our DFT code (6 atoms): 55 s on 16 vCPUs (AMD EPYC).", "r²SCAN phonons and their Hall coefficient, in our DFT code (6 atoms): 1,139 s on 32 vCPUs (AMD EPYC).", "r²SCAN Fermi sheets at 295 K, for the sum over their triangles, in our DFT code (6 atoms): 107 s on 16 vCPUs (AMD EPYC).", "PBEsol Fermi sheets at 295 K, for the sum over their triangles, in our DFT code, 2 runs (6 atoms): 19 to 358 s each on 16 vCPUs (AMD EPYC, Intel Xeon).", "LAK Fermi sheets at 295 K, for the sum over their triangles, in our DFT code (6 atoms): 45 s on 16 vCPUs (Intel Xeon).", "HSE06 Fermi sheets at 295 K, for the sum over their triangles, in our DFT code (6 atoms): 90 s on 16 vCPUs (Intel Xeon).", "r²SCAN with spin–orbit coupling Fermi sheets at 295 K, for the sum over their triangles, in our DFT code (6 atoms): 54 s on 16 vCPUs (AMD EPYC)."]}